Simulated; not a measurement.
{"formula": "K3SiTe3", "space_group": "C2/m", "property": "Seebeck coefficient against doping and temperature", "of": {"carriers": "electrons"}, "method": {"name": "Boltzmann equation at a constant relaxation time, on r²SCAN's bands with spin–orbit coupling and without rVV10", "program": "The DFT code and BoltzTraP2 26.3.1", "known_error": "In our only tests with gaps over 1 eV in r²SCAN, on three oxides and TiCoSb, whose gaps reach 2.2 eV, it fell short of all 14 measured coefficients, typically by a third."}, "notes": ["BoltzTraP2 interpolated the bands from 231 k-points that symmetry leaves distinct, and misses further points near the edges by about 1 meV.", "Each mass is that of one parabolic band with as many electrons and the same conductivity or Seebeck coefficient.", "The values without an axis are for grains of all orientations side by side. In so low a symmetry the axes are the conductivity's principal ones, which are found anew at each doping and temperature.", "While one sign of carrier conducts, the coefficient depends on how the relaxation time changes with energy, and not on its length. The second set of values has scattering in proportion to the density of states, which in doped crystals missed measurements by more, nearly always falling short, and sometimes had the wrong sign.", "The highest power factor is sought among the dopings of 10¹⁷ to 10²¹ per cm³ that give the coefficient the carriers' own sign, and leave the Fermi level within 0.5 eV of the gap.", "Doping only moves the Fermi level in the static crystal's bands, which is crude at 10²¹ per cm³. Phonon drag and polarons are left out, and whether the crystal can be so doped or so heated isn't calculated.", "The remaining notes are on the crystal's structure and ground state.", "The gap in r²SCAN+rVV10 is typically 20 to 30% too narrow, by our tests."], "values": {"net_doping_per_cm3": [1e+18, 1e+19, 1e+20, 1e+21], "seebeck_coefficient_microvolt_per_K": {"300 K": [-489, -294, -125, -31], "600 K": [-590, -392, -205, -58], "900 K": [-644, -446, -252, -80]}, "seebeck_coefficient_with_scattering_by_density_of_states_microvolt_per_K": {"300 K": [-427, -234, -70, 4], "600 K": [-518, -322, -135, -13], "900 K": [-576, -378, -186, -37]}, "seebeck_coefficient_by_axis_microvolt_per_K": {"best conducting": {"300 K": [-490, -296, -129, -35], "600 K": [-595, -398, -212, -64], "900 K": [-651, -453, -260, -85]}, "second": {"300 K": [-483, -288, -128, -32], "600 K": [-595, -398, -209, -57], "900 K": [-647, -449, -255, -78]}, "third": {"300 K": [-493, -298, -116, -14], "600 K": [-573, -375, -186, -38], "900 K": [-624, -426, -232, -64]}}, "conductivity_over_relaxation_time_1e18_per_ohm_m_s": {"300 K": [0.044, 0.44, 4.0, 22], "600 K": [0.035, 0.35, 3.3, 20], "900 K": [0.028, 0.28, 2.6, 17]}, "conductivity_over_relaxation_time_by_axis_1e18_per_ohm_m_s": {"best conducting": {"300 K": [0.062, 0.62, 5.7, 38], "600 K": [0.051, 0.51, 4.8, 33], "900 K": [0.042, 0.42, 4.0, 29]}, "second": {"300 K": [0.036, 0.35, 3.1, 17], "600 K": [0.028, 0.28, 2.6, 16], "900 K": [0.023, 0.23, 2.1, 14]}, "third": {"300 K": [0.034, 0.34, 3.1, 12], "600 K": [0.026, 0.26, 2.3, 11], "900 K": [0.019, 0.19, 1.7, 9.4]}}, "fermi_level_above_the_conduction_band_bottom_eV": {"300 K": [-0.08, -0.02, 0.07, 0.25], "600 K": [-0.23, -0.11, 0.03, 0.24], "900 K": [-0.4, -0.22, -0.04, 0.22]}, "conductivity_mass_in_electron_masses": {"300 K": [0.64, 0.65, 0.71, 1.3], "600 K": [0.8, 0.8, 0.86, 1.4], "900 K": [1.0, 1.0, 1.1, 1.6]}, "seebeck_mass_in_electron_masses": {"300 K": [0.97, 0.97, 1.0, 1.0], "600 K": [1.1, 1.1, 1.1, 0.98], "900 K": [1.1, 1.1, 1.1, 0.92]}, "highest_power_factor_over_relaxation_time_1e10_W_per_m_K2_s": {"300 K": 6.2, "600 K": 15, "900 K": 20}, "doping_at_that_power_factor_per_cm3": {"300 K": 9e+19, "600 K": 2e+20, "900 K": 3e+20}, "seebeck_coefficient_at_that_power_factor_microvolt_per_K": {"300 K": -132, "600 K": -158, "900 K": -177}, "gap_of_these_bands_eV": 2.14}, "structure": {"cell": {"a": 9.602, "b": 13.567, "c": 8.82, "beta": 116.99}, "sites": [["K", "4e", 0.25, 0.25, 0], ["K", "4h", 0, 0.1579, 0.5], ["K", "4i", 0.2923, 0, 0.3249], ["Si", "4i", 0.3921, 0, 0.8605], ["Te", "4i", 0.1361, 0, 0.8783], ["Te", "8j", 0.0977, 0.3483, 0.2983]], "relaxed_in": "r²SCAN+rVV10", "starting_structure": "a measured one from the Crystallography Open Database"}, "ground_state": {"method": "r²SCAN+rVV10", "program": "dft", "energy_above_hull_meV_per_atom": 0, "magnetic_order": "none"}, "notes_on_the_results": {"notes": ["The bands have a gap of 2.14 eV, against a gap of 2.21 eV without spin–orbit coupling.", "Within 0.3 eV of their bottom, the conduction bands have minima at a point near k = (0.37, 0, 0.33) (2 valleys). Here k is in the reciprocal axes of the conventional cell. Valleys with a barrier of under 15 meV between them count as one."]}, "run_times": {"this_property": ["r²SCAN single point (14 atoms, 3×3×3 k-mesh): 11 s on 4 vCPUs (AMD EPYC).", "r²SCAN single point (14 atoms, 84 k-points): 10 s on 16 vCPUs (AMD EPYC).", "r²SCAN single point with band energies, 3 runs (14 atoms, 3×3×3 k-mesh): from 10 s (bands at 27 k-points) to 11 s (bands at 77 k-points) on 16 vCPUs (AMD EPYC), summing to 31 s.", "r²SCAN+SOC single point with band energies, 3 runs (14 atoms, 3×3×3 k-mesh): from 32 s (bands at 30 k-points) to 2.1 min (bands at 170 k-points) on 16 vCPUs, summing to 3.5 min.", "BoltzTraP2, band interpolation and Boltzmann transport (14 atoms, 12 bands, 231 irreducible k-points): 4 s on 4 vCPUs (AMD EPYC).", "BoltzTraP2, band interpolation and search for valleys (14 atoms, 12 bands, 231 irreducible k-points): 2 s on 4 vCPUs (AMD EPYC).", "Together these used 67 vCPU-minutes."]}}